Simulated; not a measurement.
{"formula": "Zn2Si2AsP3", "space_group": "C2", "property": "point defect", "of": {"defect": "Si vacancy"}, "method": {"name": "HSE06 supercell at one k-point, with the atoms held where r²SCAN left them after a search in PBEsol, and corrected for its size", "program": "VASP 6.6.1, with our DFT code for the band gap and the permittivities, and pydefect 0.10.1 for the correction", "known_error": "This sort of defect wasn't checked systematically, but donors' levels deeper than 0.1 eV were 0.3 eV from measured ones on average, and anion vacancies' 0.5 eV."}, "notes": ["Charges from +2 to −4 were calculated, in a supercell of 48 atoms whose images lie 10.1 Å apart. There, at one mean-value k-point, away from Γ, VASP relaxed 55 defect structures with PBEsol, and then, with r²SCAN, the best at each charge that the defect held. A relaxation stops, often at its first step in the second functional, once it is predicted to gain under 4 meV more in the first or 8 meV in the second, and that gain is counted. One that runs out of steps may have up to 50 meV left. The size correction (after Kumagai and Oba) uses a static permittivity of 11.5 to 11.6 by axis.", "The remaining notes are on the crystal's structure and ground state.", "The gap in r²SCAN is typically 20 to 30% too narrow, by our tests."], "caution": "Some of these results are doubtful; see the notes after them.", "values": {"host_band_gap_eV": 1.9, "stable_charges": null, "transition_levels": [{"charges": "+2/+1", "above_valence_band_eV": 0.35, "below_conduction_band_eV": 1.55}, {"charges": "+1/0", "above_valence_band_eV": 0.6, "below_conduction_band_eV": 1.3}, {"charges": "0/-2", "above_valence_band_eV": 1.66, "below_conduction_band_eV": 0.23}, {"charges": "-2/-3", "above_valence_band_eV": null, "below_conduction_band_eV": null}, {"charges": "-3/-4", "above_valence_band_eV": null, "below_conduction_band_eV": null}]}, "structure": {"cell": {"a": 11.868, "b": 5.424, "c": 5.442, "beta": 116.99}, "sites": [["Zn", "4c", 0.1287, 0, 0.8703], ["Si", "4c", 0.1268, 0.5136, 0.3822], ["As", "2a", 0, 0.2696, 0], ["P", "2b", 0, 0.7427, 0.5], ["P", "4c", 0.2499, 0.7595, 0.268]], "relaxed_in": "r²SCAN", "starting_structure": "a calculated one from the Materials Project"}, "ground_state": {"method": "r²SCAN", "program": "our DFT code", "energy_above_hull_meV_per_atom": 4, "magnetic_order": "none"}, "notes_on_the_results": {"notes": ["VASP then ran HSE06 on seven of the defect's structures and on the perfect cell, with the atoms held. Those are the states that were stable in r²SCAN or might become so, and the hybrid hasn't tested any other charge. The valence-band top is the perfect cell's highest level, moved by r²SCAN's step from its k-point to the true top, and the gap of 1.9 eV is HSE06's by our DFT code.", "A hybrid can put a charge's structures and spins in another order than r²SCAN does, and tends to favour bonds between anions. So any other one that r²SCAN had relaxed was to be repeated too, if by r²SCAN's differences of energy it would come within 0.2 eV of being stable in HSE06, or within 0.8 eV where it has more such bonds than r²SCAN's choice. That added three runs, at a charge of −2, but none of them changes the stable states.", "The level (+2/+1) lies 0.35 eV above the valence-band top and 1.55 eV below the conduction-band bottom. (+1/0) lies 0.60 eV above the valence-band top and 1.30 eV below the conduction-band bottom. (0/−2) lies 1.66 eV above the valence-band top and 0.23 eV below the conduction-band bottom. It takes more than one electron at once (negative U), and there the charge −1 lies 0.16 eV higher.", "At a charge of −4, its 3 nearest P (at first 2.26 Å away) move about 0.15 Å inwards, and its nearest As (at first 2.35 Å away) moves about 0.3 Å inwards. At a charge of −3, with one unpaired electron and 62% of the atoms' spin on one P and one As, its 3 nearest P (at first 2.26 Å away) move about 0.1 Å inwards, and its nearest As (at first 2.35 Å away) moves about 0.3 Å inwards. At a charge of −2, its 3 nearest P (at first 2.26 Å away) move by 0.1 to 0.3 Å inwards, and its nearest As (at first 2.35 Å away) moves about 0.6 Å inwards, and one As and one P have formed a bond of 2.57 Å. At a charge of 0, one As atom nearby moves 2.1 Å, into the empty site, and then has 3 P at 2.37 Å. At a charge of +1, with one unpaired electron and 51% of the atoms' spin on one Si, one As atom nearby moves 2.1 Å, into the empty site, and then has 3 P at 2.37 Å.", "At a charge of −2 or above, the vacancy's holes can bond the anions around it in many ways. So further starting structures brought those anions together, or moved one towards the empty site. The most promising new structures, if any, were also relaxed in r²SCAN, and count where it finds them clearly lower. A still lower one isn't ruled out. That near the conduction-band bottom, and at so high a charge, (0/−2), (−2/−3) and (−3/−4) may not lie in the gap at all, given the error of the correction for the cell's size.", "At a charge of 0 and +1 it has in effect become As on Si's site beside a vacancy of As. No barrier to that change was calculated, so a plain vacancy may persist, with other levels. Only the nearest neighbours are listed, so longer bonds may be left out.", "The charge −3 is stable by only 0.07 eV, which is within this method's error, so it may not be stable at all.", "Separate calculations, on this crystal or similar ones, suggest that, at a charge of −4, the vacancy may have a lower structure than this search found, in which an atom of another element has left its own site for the empty one. So the values that this is estimated to change most aren't given, and others may be off by some tenths of an eV. The other values and notes are for the structures that were found, which may persist behind a barrier that wasn't calculated."]}, "run_times": {"this_property": ["Our DFT code, r²SCAN single point (8 atoms, 60 k-points): 5 s on 4 vCPUs (AMD EPYC).", "Our DFT code, HSE06 single point with band energies (8 atoms, 5×5×5 k-mesh, bands at 3 k-points): 4.0 min on 16 vCPUs (Intel Xeon).", "Our DFT code, r²SCAN single point with band energies (8 atoms, 128 k-points, bands at 4 k-points): 10 s on 4 vCPUs (Intel Xeon 6975P-C).", "Our DFT code, r²SCAN DFPT Γ-point phonons, permittivity and Born charges with their ground state (8 atoms, 128 k-points, further k-points of its own for the field's response): 2.2 min on 16 vCPUs (Intel Xeon).", "pydefect, finite-size charge corrections, 59 runs: 2 to 3 s each on 4 vCPUs (AMD EPYC), summing to 2.3 min.", "Its runs, timed or not, include those on the perfect crystal, and the semilocal search for the defect's structures."]}}